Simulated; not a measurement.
{"formula": "Cu2ZnO4", "space_group": "P3m1", "property": "orbital make-up of the electronic states", "method": {"name": "r²SCAN, with Löwdin's projections of the states", "program": "our DFT code", "known_error": "In our tests on 61 crystals, our DFT code and VASP agreed within 0.05 eV on a centre and 1 point on a share nine times in ten, but another choice of orbitals often changes a share by 10 to 60% of itself, and typically moves a centre by 0.1 eV, or by 0.3 for an early metal's d and 0.7 for a metal's p."}, "notes": ["Our DFT code projects the states on free atoms' orbitals, made orthogonal by Löwdin's method, and our own script averages over energy, so counts and shares are approximate.", "A shell's centre is the mean energy of the middle 80% of its filled states, over all its element's atoms, and its marks are the means around their 10% and 90% points. Its count includes its share of the bonds, so a formally empty shell has one too.", "What a shell has below the lowest energy that is counted, as in the 2s bands of N, O and F, is left out, so its count can be short.", "In our tests against measurement (in arXiv:1505.05245 and arXiv:2007.11150), r²SCAN put the d states of Zn and Cd 1.6 to 3.2 eV too high.", "Energies are from the Fermi level, and states are counted down to −12 eV, or −17 for Zn 3d. A shell may have gaps between its marks, so its centre is a mean and needn't be a level. Weight in a distant band can pull a mark far out, and the centre too.", "Densities of states are of both spins, and are converged to about 5%, except beside narrow peaks and in dips. Those at the Fermi level are averaged over about 0.1 eV, so beside a steep edge they take in its tail.", "The rest of the states lies in shells that aren't named, such as most elements' outer s, or in no orbital, as between the atoms. Most metals' empty p shells aren't projected on, so their neighbours' counts and shares take in part of that weight.", "The remaining notes are on the crystal's structure and ground state.", "Without a U, r²SCAN can turn an insulating oxide or halide with moments into a metal.", "r²SCAN can give a metal moments that are too large, or that the real one lacks, and can choose the wrong order."], "caution": "The crystal's structure or ground state is in some doubt; see the notes after the results.", "values": {"filled_shells": {"Cu 3d": {"electrons_per_atom": 8.9, "centre_eV": -3.42, "lower_mark_eV": -5.8, "upper_mark_eV": -1.3}, "Zn 3d": {"electrons_per_atom": 9.9, "centre_eV": -4.87, "lower_mark_eV": -6.1, "upper_mark_eV": -2.7}, "O 2p": {"electrons_per_atom": 5.1, "centre_eV": -3.36, "lower_mark_eV": -6.2, "upper_mark_eV": -0.6}}, "states_at_the_fermi_level_per_eV_per_atom": 0.35, "mean_states_per_eV_per_atom_in_ranges_from_the_fermi_level": {"−1.5 to 0 eV": 0.7, "−0.3 to 0 eV": 0.69, "0 to 0.3 eV": 0.12, "0 to 1.5 eV": 0.27}, "shares_at_the_fermi_level_percent": {"O 2p": 64, "Cu 3d": 30, "Zn 3d": 4, "the rest": 2}, "states_at_the_fermi_level_per_eV_per_atom_of_its_element": {"Cu 3d": 0.36, "Zn 3d": 0.11, "O 2p": 0.39}}, "structure": {"cell": {"a": 5.836, "c": 14.409}, "sites": [["Cu", "1a", 0, 0, 0], ["Cu", "1a", 0, 0, 0.3759], ["Cu", "1b", "1/3", "2/3", 0.6665], ["Cu", "3d", 0.1666, 0.8334, 0.2105], ["Cu", "3d", 0.5006, 0.4994, 0.876], ["Cu", "3d", 0.8341, 0.1659, 0.5416], ["Zn", "1a", 0, 0, 0.7531], ["Zn", "1b", "1/3", "2/3", 0.0448], ["Zn", "1b", "1/3", "2/3", 0.4181], ["Zn", "1c", "2/3", "1/3", 0.0876], ["Zn", "1c", "2/3", "1/3", 0.3343], ["Zn", "1c", "2/3", "1/3", 0.7098], ["O", "1a", 0, 0, 0.1358], ["O", "1a", 0, 0, 0.6153], ["O", "1b", "1/3", "2/3", 0.2829], ["O", "1b", "1/3", "2/3", 0.8026], ["O", "1c", "2/3", "1/3", 0.4704], ["O", "1c", "2/3", "1/3", 0.95], ["O", "3d", 0.1519, 0.8481, 0.4623], ["O", "3d", 0.1774, 0.8226, 0.954], ["O", "3d", 0.4878, 0.5122, 0.1343], ["O", "3d", 0.5102, 0.4898, 0.6199], ["O", "3d", 0.821, 0.179, 0.7996], ["O", "3d", 0.8486, 0.1514, 0.2896]], "relaxed_in": "r²SCAN", "starting_structure": "a calculated one from the Materials Project"}, "ground_state": {"method": "r²SCAN", "program": "our DFT code", "energy_above_hull_meV_per_atom": 57, "magnetic_order": "ferrimagnetic", "kind_of_order_is_decided_in_this_method": false}, "notes_on_the_results": {"notes": ["Within 1.5 eV of the Fermi level the density of states, per eV and atom and averaged over about 0.1 eV, is highest (0.83) at −0.40 eV. Within 1.5 eV of the Fermi level it is lowest (0.053) at +0.30 eV.", "The remaining notes are on the crystal's structure and ground state.", "The crystal lies 57 meV per atom above another structure of this formula, one from the Materials Project in space group Fd-3m.", "The magnetic order is undecided, since the lowest states are too close to rank with confidence."]}, "run_times": {"this_property": ["Our DFT code, r²SCAN single point with density of states (42 atoms, 147 k-points, 845-point k-mesh for the density of states, spin-polarised): 5.5 min on 16 vCPUs (AMD EPYC)."]}}